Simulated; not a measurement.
{"formula": "Ni2SiO4", "space_group": "Pnma", "property": "barrier to an ion's migration", "of": {"ion": "Ni", "charge": 2, "mechanism": "vacancy", "path": "the easiest"}, "method": {"name": "HSE06 in a supercell, on paths from nudged elastic bands in the learned potential PET-OMat", "program": "The DFT code, with UPET 0.3.1 and ASE 3.30 for the paths", "known_error": "In our tests on 21 barriers of charged defects in insulators, nearly all of them vacancies, HSE06 missed the measured one by 0.16 eV on average and was too low in 17, where r²SCAN missed by 0.13 eV; none of those tests was on a magnet."}, "notes": ["The barrier is the least energy, above the lowest form of one isolated vacancy, at which the hops that were found join into an endless path. The energy to make the vacancy, its binding to other defects, and zero-point motion are left out.", "The potential's own figures and the size corrections come from structures that the learned potential PET-OMat relaxed and DFT didn't. The potential was trained on PBE, and has no notion of charge.", "Each energy has its own size correction, for the strain between the defect and its periodic copies, which the potential finds in a cell of 224 atoms. The nearest copies lie hardly farther off in the larger cell, so it shows only part of the strain.", "HSE06 samples the supercell's whole zone with one special k-point.", "An element's sites are numbered in the order in which the structure lists them.", "The search follows a limited number of forms and hops, and can miss a lower path.", "Fixed settings of the search for hops, unless a run says otherwise: BFGS relaxes the defect's forms to 0.015 eV/Å or for 150 steps, whichever comes first. Each hop is first relaxed halfway along, in up to 5 of the roomiest ways past the atoms in between. Only hops that may bear on a barrier, and a few more, get a band, by one of those ways. Another way gets one only if its middle lies below that band's top, so a lower way can be missed. A band starts with 5 to 9 images between its ends, and has springs of 1 eV/Å² and the improved tangent. FIRE moves it to 0.3 eV/Å or for 25 steps, and then, with its top image climbing and looser limits for the others, to 0.04 eV/Å or for 80 steps. A band that passes a resting place is split there. A top image that hasn't settled is then moved on its own, by BFGS. A hop is given up if its ends relax to other places, if over 0.12 eV/Å is left on its top image, or if an atom jumps over 2.2 Å between images. In a larger cell BFGS relaxes each form and saddle to 0.01 eV/Å or for 110 steps, with a saddle kept from moving along its unstable mode, or along its band if none is found. It counts as lost there if its fastest atom's distance to one of its 4 nearest neighbours changes by over 0.3 Å. Any band still running 120 minutes into the search is stopped, and so is any relaxation at 180 minutes.", "Fixed settings of the denser bands in PET-OMat: up to 12 hops that still have no saddle, and may decide the easiest path or the barrier that was asked for, get such bands from two starts, and keep the lower. Those have 7 to 35 images between their ends, whatever number the run has set, and springs of 5 eV/Å². FIRE moves them whole for up to 250 steps, and only then do their top images climb, by BFGS. They are given up 220 minutes into the search, and in this potential the search's other two limits on time are 180 minutes longer than usual.", "Fixed settings of DFT's correction of a hop: it takes up to 10 quasi-Newton steps, which start from the potential's force constants and move no atom over 0.2 Å. They end once the next is predicted to change the energy by under 0.02 eV, or 0.06 after the last that is allowed, and that change is added. A saddle whose first forces reach 0.15 eV/Å (rms) is also tested by a step off it, if any step is left. HSE06 takes its own such steps after the semilocal functional's, from that one's geometry and force constants wherever it has settled the cell.", "The remaining notes are on the crystal's structure and ground state.", "In our tests on oxides of divalent Mn or Ni, the gap in r²SCAN with a U was mostly too narrow, by up to 1.8 eV.", "r²SCAN+U can choose the wrong magnetic order, or give one to a crystal that really has none."], "caution": "Some of these results are doubtful; see the notes after them.", "structure": {"cell": {"a": 10.14, "b": 5.92, "c": 4.735}, "sites": [["Ni", "4a", 0, 0, 0], ["Ni", "4c", 0.2268, 0.25, 0.4928], ["Si", "4c", 0.4058, 0.25, 0.9267], ["O", "4c", 0.055, 0.25, 0.7171], ["O", "4c", 0.4065, 0.25, 0.2682], ["O", "8d", 0.163, 0.5301, 0.2744]], "relaxed_in": "r²SCAN+U (U = 2.4 eV on Ni)", "starting_structure": "a measured one from the Crystallography Open Database"}, "values": {"barrier_eV": 1.01, "path_crosses_the_crystal": "along b", "hops_calculated_in_DFT": [{"between": "Ni1 and Ni1", "length_Å": 2.96, "direction": "along b", "saddle_above_the_lowest_form_eV": 1.01}], "neighbours_of_the_moving_ion": {"at_the_limiting_saddle": "3 O at 1.87 to 1.95 Å", "nearest_other_atom_there": "O at 2.69 Å", "nearest_O_there_had_they_not_moved": "1.64 to 1.90 Å", "nearest_O_when_it_is_on_its_lattice_site": "6 at 2.07 to 2.11 Å"}, "size_correction_in_the_barrier_eV": -0.03, "by_the_learned_potential_alone": {"barrier_eV": 0.99, "energies_along_the_limiting_hop_without_size_correction_eV": [0.01, 0.19, 0.81, 1.02, 0.91, 1.02, 0.75, 0.18, 0.0], "limiting_hop_bows_by_Å": 0.8}}, "ground_state": {"method": "r²SCAN+U", "program": "dft", "energy_above_hull_meV_per_atom": 0, "magnetic_order": "antiferromagnetic"}, "notes_on_the_results": {"notes": ["The supercell has 112 atoms and repeats every 11.2 Å, with the crystal's lattice held. The vacancy is made by removing Ni²⁺, against a uniform background charge, so no polaron goes with it. The lattice is r²SCAN+U's, and HSE06's own could give another barrier. The potential has no notion of charge, so its own energies may be those of another charge.", "As the potential relaxes it, without DFT, the vacancy is lowest at Ni1. It is 0.86 eV higher at Ni2.", "In the potential, and before any correction for the cell's size, the limiting hop has a resting place on the way, 0.12 eV below the saddle.", "For comparison, r²SCAN+U by the DFT code puts the limiting saddle 1.02 eV above the same form of the vacancy, with the same correction for the cell's size, where HSE06 has 1.01. r²SCAN+U's forces were already small for the vacancy, which it left as the potential had relaxed it.", "The supercell's net moment is 2.0 μB with the vacancy at rest, and 2.0 at the saddle, where the moving Ni has 1.7. Each was started from one pattern of spins, and other states of the spins or orbitals, which weren't searched, could shift the barrier. Hops that differ only in the spins of their two sites count as one, so another of them may be lower.", "On the vacancy as the potential had relaxed it, HSE06 found forces of 0.11 eV/Å (rms), and took 1 step, which moved atoms by up to 0.04 Å. On the saddle as r²SCAN+U had relaxed it, HSE06 found forces of 0.09 eV/Å (rms), for which the change from relaxing, under 0.02 eV, was only estimated.", "Of 7 candidate hops, the potential has a finished band for 4. With no correction for the cell's size, it has the limiting hop's top at 1.02 eV. The lowest hops that this calculation left to the potential are one from Ni1 to Ni2, of 3.14 Å along ⟨110⟩, with its top at 1.88 eV; one from Ni1 to Ni2, of 3.64 Å, at 1.91 eV; one from Ni1 to Ni2, of 3.59 Å along ⟨112⟩, at 2.03 eV. Those with no finished band include one from Ni2 to Ni2, of 3.82 Å, whose roughly relaxed middle lies at 2.94 eV.", "HSE06's barrier was sought only for the easiest path. In the semilocal functional, the easiest path takes 1.02 eV, and joining hops into one network in all three directions takes 1.84 eV, by a calculation that rests partly on structures which only the potential relaxed.", "For such a defect a potential can be much farther from DFT than for a simple ion in a salt. To the potential this lattice is squeezed, with a mean pressure of 4.1 GPa, which can shift its own values. PET-OMat learned the oxides and fluorides of Ni with a Hubbard U. PET-OMat takes no spins as input, and learned mostly from parallel ones.", "In the supercell the potential has 1.02 eV for the saddle that limits its own easiest path, and on the same structures, with no atom moved, a second potential, MACE-MPA-0, has 1.09 eV."]}, "run_times": {"this_property": ["PBEsol+U single point (56 atoms, 8 k-points, spin-polarised): 24 s on 4 vCPUs (AMD EPYC 9R45).", "HSE06 single point, 2 runs (56 atoms, 2 k-points, spin-polarised): 2.8 to 3.6 min each on 16 vCPUs (AMD EPYC).", "r²SCAN+U single point (56 atoms, 2 k-points, spin-polarised): 27 s on 4 vCPUs (Intel Xeon Platinum 8488C).", "The learned potential PET-OMat, relaxations and nudged elastic bands for a vacancy's hops, then single points of the smaller cell in MACE-MPA-0 (111 atoms, at least 4 paths, minima and saddles relaxed again with 223 atoms): 11 min on 16 vCPUs (AMD EPYC).", "The learned potential PET-OMat, finite-difference Hessian to precondition DFT's steps, 2 runs (111 atoms): 88 to 89 s each on 4 vCPUs (AMD EPYC).", "r²SCAN+U single point, 3 runs (111 atoms, 1 k-point, spin-polarised, charged cell): 23 to 44 s each on 16 vCPUs (AMD EPYC), summing to 1.8 min.", "HSE06 single point, 3 runs (111 atoms, 1 k-point, spin-polarised, charged cell): 2.9 to 3.9 min each on 16 vCPUs (AMD EPYC), summing to 9.7 min.", "Together these used 8.0 vCPU-hours."]}}